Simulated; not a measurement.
{"formula": "Rb2K2Au2O", "space_group": "Immm", "property": "refractive index and optical absorption", "method": {"name": "r²SCAN by independent particles, moved to HSE06's gap, without excitons, local fields, phonons or spin–orbit coupling", "program": "dft", "known_error": "In our tests on 54 crystals with direct gaps over 1.2 eV, it missed the refractive index measured below the gap by 3% on average, while Abbe numbers were about a quarter too high, and absorption near the edge was often only half the measured."}, "notes": ["If p, d or f levels of Au form a band edge, spin–orbit coupling mixes them, which can brighten a weak or forbidden transition, though not one that parity forbids.", "The onsets share the error of HSE06's gap. In our tests on 150 semiconductors to which it gave 1 to 4 eV, HSE06 missed the measured gap by 0.3 eV on average, and was up to about 1 eV too narrow in ionic ones.", "Coordinates of k are in the reciprocal axes of the conventional cell.", "The remaining notes are on the crystal's structure and ground state.", "In an intermetallic compound, boride, carbide or silicide of a transition metal, the gap in r²SCAN can be too wide as well as too narrow."], "structure": {"cell": {"a": 4.255, "b": 7.237, "c": 14.688}, "sites": [["Rb", "4g", 0, 0.2483, 0], ["K", "4i", 0, 0, 0.3269], ["Au", "4j", 0.5, 0, 0.1569], ["O", "2c", 0.5, 0.5, 0]], "relaxed_in": "r²SCAN", "starting_structure": "a calculated one from the Alexandria database"}, "values": {"refractive_index_at_long_wavelengths": 2.09, "electronic_permittivity": 4.38, "refractive_index_at_589_nm": 2.48, "refractive_index_at_589_nm_by_polarisation": {"along a": 2.38, "along b": 2.65, "along c": 2.41}, "birefringence_at_long_wavelengths": 0.045, "birefringence_at_589_nm": 0.26, "abbe_number": null, "onset_of_direct_absorption_at_1_per_μm_eV": 1.95, "onset_above_band_gap_eV": 0.27, "onset_of_direct_absorption_at_10_per_μm_eV": 2.48, "direct_absorption_at_589_nm_per_μm": 5.5, "efficiency_of_an_ideal_solar_cell_0.5_μm_thick_by_direct_absorption_percent": 20.1}, "ground_state": {"method": "r²SCAN", "program": "dft", "energy_above_hull_meV_per_atom": 64, "magnetic_order": "none"}, "notes_on_the_results": {"notes": ["Every transition is moved up by 0.71 eV, which makes the least direct gap 1.89 eV, as in HSE06. The band gap in HSE06 is 1.67 eV, and without phonons nothing is absorbed between the two.", "The transition across r²SCAN's least direct gap, at a point near k = (0, 0.36, 1), is weak: its Kane energy 2|p|²/m is 0.12 eV, as a mean over polarisations (0.36 along a, 0.00 along b and 0.00 along c). The first transition at that point whose mean Kane energy is 1 eV or more lies 2.27 eV higher.", "The polarisations' onsets lie close together: their spread, from where one reaches 1 per μm to where all do, is 0.06 eV.", "Up to 9 eV, the mean ε₂, smoothed by 0.1 eV, has peaks of 2.9 at 3.0 eV, 6.8 at 4.7 eV and 1.7 at 8.4 eV.", "Light of 589 nm lies above the direct gap, so the index there is the real part of a complex one, which we haven't tested and which can change fast with the wavelength. The mean index doesn't rise from 656 nm to 486, where it is 2.41 and 2.33, so it has no Abbe number.", "Sunlight (AM1.5G) offers 23.3 mA/cm² above the band gap of 1.67 eV, of which a film 500 nm thick on a mirror, with no reflection at its front, absorbs 16.0 by direct transitions. With only the radiative loss of a perfect absorber with that gap, a film's efficiency would be 20.1%."]}, "run_times": {"this_property": ["HSE06 single point with band energies (7 atoms, 80 k-points, bands at 4 k-points): 20 s on 16 vCPUs (Intel Xeon).", "r²SCAN single point with independent-particle optics (7 atoms, 135 k-points, 80 bands, k·p interpolation between the k-points): 45 s on 4 vCPUs (Intel Xeon).", "r²SCAN single point with independent-particle optics (7 atoms, 135 k-points, 1 k-point for the optics, 12 empty bands): 18 s on 4 vCPUs (Intel Xeon).", "Together these used 9.5 vCPU-minutes."]}}